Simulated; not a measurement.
{"formula": "CaAg2Ge2", "space_group": "P4/nmm", "property": "Bader charges", "method": {"name": "r²SCAN, with Bader's analysis of the density", "program": "our DFT code", "known_error": "In our tests on over 100 crystals, our DFT code's and VASP's mean charges of an element differed by 0.01 e in the median, and by about 0.3 e at most, in perchlorates, where our DFT code's match a calculation with all the electrons."}, "notes": ["Sites are numbered by element in the order of the structure's list, and are given only where an element's atoms differ by 0.05 e or more.", "A Bader charge is not an oxidation state: in a salt it's usually smaller, and in an alloy it also counts how the atoms share the space.", "Our own script averages the atoms' charges, and gives any maximum of the density on a bond between two like atoms of a non-metal or metalloid to those atoms.", "Electrons between the atoms, as in an electride, count as an atom's unless the density has a maximum there."], "caution": "The crystal's structure or ground state is in some doubt; see the notes after the results.", "structure": {"origin_choice": 2, "cell": {"a": 4.289, "c": 11.23}, "sites": [["Ca", "2c", 0.25, 0.25, 0.2416], ["Ag", "2a", 0.75, 0.25, 0], ["Ag", "2c", 0.25, 0.25, 0.6394], ["Ge", "2b", 0.75, 0.25, 0.5], ["Ge", "2c", 0.25, 0.25, 0.8624]], "relaxed_in": "r²SCAN", "starting_structure": "a guess, made by putting other elements into a structure that a learned potential had relaxed, and scaling its cell"}, "values": {"mean_charges_e": {"Ca": 1.44, "Ag": -0.42, "Ge": -0.31}, "charges_of_unlike_sites_e": {"Ag1": -0.29, "Ag2": -0.54, "Ge1": -0.15, "Ge2": -0.46}, "mean_basin_volumes_Å3": {"Ca": 14.9, "Ag": 22.0, "Ge": 22.3}}, "ground_state": {"method": "r²SCAN", "program": "our DFT code", "energy_above_hull_meV_per_atom": 112, "magnetic_order": "none"}, "notes_on_the_results": {"notes": ["The remaining notes are on the crystal's structure and ground state.", "Another structure of this formula, a measured one (COD 7209366) in space group I4/mmm, lies 97 meV per atom below the crystal."]}, "run_times": {"this_property": ["Our DFT code, r²SCAN single point with Bader charges (10 atoms, 384 k-points): 30 s on 4 vCPUs (Intel Xeon)."]}}